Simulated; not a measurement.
{"formula": "Fr2LiTlBr6", "space_group": "Fm-3m", "property": "electric field gradients and quadrupole couplings", "method": {"name": "r²SCAN+rVV10", "program": "dft", "known_error": "In our tests on 74 crystals, 83 quadrupole couplings of various elements lay typically 10% from the measured ones, and within 25% four times in five, though small ones can be far off."}, "notes": ["The gradients are for atoms at rest. Vzz is the tensor's principal value of largest size. A coupling is the size of eQVzz/h, for the isotope's tabulated quadrupole moment Q (Stone, IAEA, INDC(NDS)-0833, 2021).", "Spin–orbit coupling is left out, which can move the gradients at and beside Tl. In our tests it moved some heavy elements' by next to nothing, and Bi's in Bi₂Se₃ by over half.", "The remaining notes are on the crystal's structure and ground state.", "Nearly all the compounds of Fr from which the hull is built are copies of like elements' compounds, so a missing competing phase is likelier than usual."], "caution": "The crystal's structure or ground state is in some doubt; see the notes after the results.", "values": {"sites": {"Fr": {"Vzz_1e21_V_per_m2": 0.0}, "Li": {"Vzz_1e21_V_per_m2": 0.0}, "Tl": {"Vzz_1e21_V_per_m2": 0.0}, "Br": {"Vzz_1e21_V_per_m2": 31.7, "asymmetry": 0.0, "Vzz_axis": "along ⟨100⟩ (along its bonds to Li and Tl)", "isotope": "79Br", "quadrupole_coupling_size_MHz": 237, "highest_NQR_line_MHz": 118}}}, "structure": {"cell": {"a": 10.98}, "sites": [["Fr", "8c", 0.25, 0.25, 0.25], ["Li", "4a", 0, 0, 0], ["Tl", "4b", 0.5, 0.5, 0.5], ["Br", "24e", 0.249, 0, 0]], "relaxed_in": "r²SCAN+rVV10", "starting_structure": "a guess, made by putting other elements into another crystal's structure, with its cell estimated from like compounds, by learned potentials and a fit to DFT's volumes"}, "ground_state": {"method": "r²SCAN+rVV10", "program": "dft", "energy_above_hull_meV_per_atom": 3, "magnetic_order": "none"}, "notes_on_the_results": {"notes": ["Among the atoms of Br, Vzz lies along 3 different directions.", "By Löwdin's projections, Br's p orbital along the axis of Vzz holds 1.65 electrons, and the two across it 1.94 each on average. These counts move charge from anions to cations, so they compare only between sites with like neighbours, and to about 0.03 electron. In our tests such counts followed large changes of a gradient, but not always those of about 10%.", "The remaining notes are on the crystal's structure and ground state.", "At its size, the gap in r²SCAN+rVV10 is typically 20 to 40% too narrow, by our tests, and can be under half the real one."]}, "run_times": {"this_property": ["r²SCAN+rVV10 single point with electric field gradients (10 atoms, 5×5×5 k-mesh): 12 s on 4 vCPUs (AMD EPYC).", "r²SCAN+rVV10 single point (10 atoms, 5×5×5 k-mesh): 20 s on 4 vCPUs (Intel Xeon).", "Together these used 2.1 vCPU-minutes."]}}